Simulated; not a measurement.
{"formula": "K4SnSiS6", "space_group": "P1", "property": "electric field gradients and quadrupole couplings", "method": {"name": "r²SCAN+rVV10", "program": "dft", "known_error": "In our tests on 74 crystals, 83 quadrupole couplings of various elements lay typically 10% from the measured ones, and within 25% four times in five, though small ones can be far off."}, "notes": ["The gradients are for atoms at rest. Vzz is the tensor's principal value of largest size. A coupling is the size of eQVzz/h, for the isotope's tabulated quadrupole moment Q (Stone, IAEA, INDC(NDS)-0833, 2021). A site's number counts its element's sites in the structure's order.", "Spin–orbit coupling is left out, which can move the gradients at and beside Sn. In our tests it moved some heavy elements' by next to nothing, and Bi's in Bi₂Se₃ by over half.", "The remaining notes are on the crystal's structure and ground state.", "The gap in r²SCAN+rVV10 is typically 20 to 30% too narrow, by our tests."], "caution": "Some of these results are doubtful; see the notes after them.", "values": {"sites": {"K1": {"Vzz_1e21_V_per_m2": 1.42, "asymmetry": 0.64, "Vzz_axis": "at 63° to its shortest bond (to S)", "isotope": "39K", "quadrupole_coupling_size_MHz": 2.06, "highest_NQR_line_MHz": 1.1}, "K2": {"Vzz_1e21_V_per_m2": 0.9, "asymmetry": 0.84, "Vzz_axis": "at 69° to its shortest bond (to S)", "isotope": "39K", "quadrupole_coupling_size_MHz": 1.31, "highest_NQR_line_MHz": 0.729}, "K3": {"Vzz_1e21_V_per_m2": -1.05, "asymmetry": 0.52, "Vzz_axis": "at 49° to its shortest bond (to S)", "isotope": "39K", "quadrupole_coupling_size_MHz": 1.53, "highest_NQR_line_MHz": 0.796}, "K4": {"Vzz_1e21_V_per_m2": 1.38, "asymmetry": 0.9, "Vzz_axis": "at 52° to its shortest bond (to S)", "isotope": "39K", "quadrupole_coupling_size_MHz": 2.01, "highest_NQR_line_MHz": 1.13}, "Sn": {"Vzz_1e21_V_per_m2": -13.9, "asymmetry": 0.93}, "Si": {"Vzz_1e21_V_per_m2": -3.54, "asymmetry": 0.82}, "S1": {"Vzz_1e21_V_per_m2": 16.0, "asymmetry": 0.15, "isotope": "33S", "quadrupole_coupling_size_MHz": 26.8, "highest_NQR_line_MHz": 13.4}, "S2": {"Vzz_1e21_V_per_m2": -12.2, "asymmetry": 0.6, "isotope": "33S", "quadrupole_coupling_size_MHz": 20.5, "highest_NQR_line_MHz": 10.9}, "S3": {"Vzz_1e21_V_per_m2": 16.4, "asymmetry": 0.1, "isotope": "33S", "quadrupole_coupling_size_MHz": 27.6, "highest_NQR_line_MHz": 13.8}, "S4": {"Vzz_1e21_V_per_m2": 11.9, "asymmetry": 0.11, "isotope": "33S", "quadrupole_coupling_size_MHz": 20.0, "highest_NQR_line_MHz": 10.0}, "S5": {"Vzz_1e21_V_per_m2": -12.3, "asymmetry": 0.58, "isotope": "33S", "quadrupole_coupling_size_MHz": 20.6, "highest_NQR_line_MHz": 10.8}, "S6": {"Vzz_1e21_V_per_m2": 11.8, "asymmetry": 0.16, "isotope": "33S", "quadrupole_coupling_size_MHz": 19.8, "highest_NQR_line_MHz": 9.93}}}, "structure": {"cell": {"a": 6.626, "b": 7.218, "c": 8.151, "alpha": 74.72, "beta": 71.91, "gamma": 66.56}, "sites": [["K", "1a", 0, 0, 0], ["K", "1a", 0.1807, 0.4104, 0.2538], ["K", "1a", 0.4489, 0.7441, 0.431], ["K", "1a", 0.7489, 0.6588, 0.8114], ["Sn", "1a", 0.4592, 0.2615, 0.8101], ["Si", "1a", 0.7402, 0.1398, 0.4331], ["S", "1a", 0.2525, 0.6026, 0.8415], ["S", "1a", 0.3964, 0.1488, 0.5761], ["S", "1a", 0.4701, 0.0062, 0.0545], ["S", "1a", 0.7276, 0.3653, 0.2118], ["S", "1a", 0.838, 0.2365, 0.6263], ["S", "1a", 0.9318, 0.8369, 0.4031]], "relaxed_in": "r²SCAN+rVV10", "starting_structure": "a calculated one from the Open Quantum Materials Database"}, "ground_state": {"method": "r²SCAN+rVV10", "program": "dft", "energy_above_hull_meV_per_atom": 7, "magnetic_order": "none"}, "notes_on_the_results": {"notes": ["Where the asymmetry is near 1, Vzz's sign and axis say little."]}, "run_times": {"this_property": ["r²SCAN+rVV10 single point with electric field gradients (12 atoms, 120 k-points): 26 s on 16 vCPUs (Intel Xeon)."]}}